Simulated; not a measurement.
{"formula": "Cs2CmF6", "space_group": "P-3m1", "property": "band gap", "method": {"name": "HSE06, without phonons or spin–orbit coupling, but for the values that name the coupling", "program": "dft", "known_error": "We have no test on such magnets, and in our tests on four magnetic dioxides of actinides HSE06 missed the measured gap by 0.3 eV on average."}, "notes": ["That is with the moments along c, and is only an estimate, since a magnet's band edges may be other states in the two methods.", "The remaining notes are on the crystal's structure and ground state.", "Nearly all the compounds of Cm from which the hull is built are copies of like elements' compounds, so a missing competing phase is likelier than usual.", "A partly filled 5f shell has several states in r²SCAN, and a calculation can end in one that is up to 0.1 eV per atom above the lowest, with another gap and another ranking of the magnetic orders.", "The ground state's moments on curium are the spins alone, without the orbital moments that spin–orbit coupling brings. The real moments on curium, and their order, may be quite different, or they may vanish.", "r²SCAN puts the filled 5f levels of curium too high and the empty ones too low, so the real gap may be much wider than r²SCAN's, as it was by 1.5 to 2 eV in our tests of three dioxides.", "r²SCAN can choose the wrong magnetic order, or give one to a crystal that really has none."], "caution": "The crystal's structure or ground state is in some doubt; see the notes after the results.", "values": {"band_gap_eV": 2.55, "gap_type": "direct", "valence_top_at": "A", "conduction_bottom_at": "A", "least_direct_gap_eV": 2.55, "band_gap_with_spin_orbit_eV": 2.44}, "structure": {"cell": {"a": 6.647, "c": 4.843}, "sites": [["Cs", "2d", "1/3", "2/3", 0.2927], ["Cm", "1a", 0, 0, 0], ["F", "6i", 0.1612, 0.8388, 0.7744]], "relaxed_in": "r²SCAN", "starting_structure": "a guess, made by putting other elements into another crystal's structure, with its cell estimated from like compounds, by learned potentials and a fit to DFT's volumes"}, "ground_state": {"method": "r²SCAN", "program": "dft", "energy_above_hull_meV_per_atom": 3, "band_gap_eV": 0.66, "band_gap_with_spin_orbit_eV": 0.55, "magnetic_order": "ferromagnetic", "kind_of_order_is_decided_in_this_method": false}, "notes_on_the_results": {"notes": ["Both edges belong to the majority spin.", "The valence bands are as high at Γ, to within 0.01 eV.", "The gap with spin–orbit coupling is HSE06's, less the 0.11 eV that the coupling takes from the gap in r²SCAN on this structure.", "The coupling changes the ground state's gap by at most a third, and on average narrows its direct gaps by under a third of the least one, so the bands are taken not to be inverted by it.", "The remaining notes are on the crystal's structure and ground state.", "The magnetic order is undecided, since the lowest states are too close to rank with confidence."]}, "run_times": {"this_property": ["HSE06 single point with band energies, 2 runs (9 atoms, 60 k-points, bands at 3 k-points, spin-polarised): 87 to 89 s each on 16 vCPUs (Intel Xeon).", "PBEsol+U single point, 2 runs (9 atoms, 18 k-points, spin-polarised): 12 to 13 s each on 4 vCPUs (Intel Xeon).", "PBEsol+U search for the lowest filling of the orbitals (9 atoms, 18 k-points, spin-polarised, light settings): 9 s on 4 vCPUs (Intel Xeon).", "Together these used 49 vCPU-minutes."]}}